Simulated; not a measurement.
{"formula": "Sc4CuIn3", "space_group": "P4/mmm", "property": "magnetic moments under pressure", "method": {"name": "r²SCAN, from cells of slightly less and more volume with the shape and atoms relaxed, at 0 K", "program": "dft", "known_error": "In our tests of r²SCAN on three strongly magnetic metals, the net moment's fall with pressure was within 12% of the measured one in two of them, but three times too small in YFe₂, and in 29 crystals whose d ln m/d ln V was 1 or more, another meta-GGA found no magnetic order in half, and typically differed by a factor of two in the rest."}, "notes": ["The remaining notes are on the crystal's structure and ground state.", "r²SCAN can give a metal moments that are too large, or that the real one lacks, and can choose the wrong order."], "caution": "The crystal's structure or ground state is in some doubt; see the notes after the results.", "values": {"log_moment_slope_with_log_volume": 0.32, "hydrostatic_bulk_modulus_GPa": 76.0}, "structure": {"cell": {"a": 3.271, "c": 15.702}, "sites": [["Sc", "2g", 0, 0, 0.0999], ["Sc", "2g", 0, 0, 0.366], ["Cu", "1c", 0.5, 0.5, 0], ["In", "1d", 0.5, 0.5, 0.5], ["In", "2h", 0.5, 0.5, 0.2325]], "relaxed_in": "r²SCAN", "starting_structure": "a calculated one from the Alexandria database"}, "ground_state": {"method": "r²SCAN", "program": "dft", "energy_above_hull_meV_per_atom": 19, "magnetic_order": "antiferromagnetic", "kind_of_order_is_decided_in_this_method": false}, "notes_on_the_results": {"notes": ["With 2% less and more volume (steps of 0.02 in ln V), and the shape and atoms relaxed, in the same magnetic order, the pressure changes by +1.59 and −1.45 GPa, which is a bulk modulus of 76.0 GPa. Each 1% of volume changes a by 0.34% and c by 0.32%.", "The integral of the spin density's size, which is 0.16 μB per atom, changes by −0.71% when squeezed and by +0.57% when stretched, so d ln m/d ln V is 0.32.", "The remaining notes are on the crystal's structure and ground state.", "The magnetic order is undecided, since the lowest states are too close to rank with confidence."]}, "run_times": {"this_property": ["r²SCAN relaxation in a fixed cell, 7 runs (8 atoms, 512 k-points, spin-polarised): from 25 s (1 step) to 55 s (3 steps) on 16 vCPUs (Intel Xeon), summing to 4.7 min."]}}